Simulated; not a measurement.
{"formula": "Ru2FeSi", "space_group": "P4/mmm", "property": "electric field gradients and quadrupole couplings", "method": {"name": "r²SCAN", "program": "dft", "known_error": "In our tests on 74 crystals, none a known magnet or with a U, 83 quadrupole couplings lay typically 10% from the measured ones, but small ones can be far off, and in four salts with nearly degenerate d orbitals Fe's Mössbauer splittings were mostly 1.6 to 3 times too large."}, "notes": ["The gradients are those of the magnetic state, whose order, uneven filling of the orbitals or slight distortion can give a site a gradient or an asymmetry that the structure's symmetry forbids.", "The remaining notes are on the crystal's structure and ground state.", "r²SCAN puts the magnetic metals Cr, Fe and Co too low in energy beside many of their compounds, so one that has been made can seem unstable, most of all where that element is among its competing phases.", "r²SCAN can give a metal moments that are too large, or that the real one lacks, and can choose the wrong order."], "caution": "Some of these results are doubtful; see the notes after them.", "values": {"sites": null}, "structure": {"cell": {"a": 2.947, "c": 5.865}, "sites": [["Ru", "2g", 0, 0, 0.2628], ["Fe", "1c", 0.5, 0.5, 0], ["Si", "1d", 0.5, 0.5, 0.5]], "relaxed_in": "r²SCAN", "starting_structure": "a calculated one from the Open Quantum Materials Database"}, "ground_state": {"method": "r²SCAN", "program": "dft", "energy_above_hull_meV_per_atom": 71, "magnetic_order": "antiferromagnetic"}, "notes_on_the_results": {"notes": ["The gradients are for atoms at rest. Vzz is the tensor's principal value of largest size, in 10²¹ V/m², and η its asymmetry. C_Q is the size of eQVzz/h, for ¹⁰¹Ru, which has spin 5/2 and Q = +460 mb (Stone, IAEA, INDC(NDS)-0833, 2021). None is given as a value, since a gradient at Ru didn't settle.", "The gradient at Ru didn't settle, since its Vzz of about +0.05 changes by 0.05 on a coarser mesh of k-points.", "Vzz at other sites: Fe +2.20, Si −1.26.", "At another element's site that isn't called unsure, a coarser mesh of k-points may change the gradient by up to a quarter, or by 0.04 × 10²¹ V/m² where it is small.", "The remaining notes are on the crystal's structure and ground state.", "The crystal lies 71 meV per atom above another structure of this formula, one from the Materials Project in space group Fm-3m."]}, "run_times": {"this_property": ["r²SCAN single point with electric field gradients, 2 runs (8 atoms, spin-polarised): 19 s (1,800 k-points) and 42 s (3,920 k-points) on 16 vCPUs (Intel Xeon)."]}}